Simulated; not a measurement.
{"material": "GaS on BiI₃", "family": "stacked monolayers of unlike semiconductors", "design": {"first": "BiI3", "second": "GaS"}, "what": "The band offsets of one monolayer on another. The barrier for an electron is the second sheet's conduction edge less the first's, and for a hole the first's valence edge less the second's. Where a sheet's two faces are of different elements, the one named last faces the other sheet. A polar sheet's free structure may be given either way up. No sheet's stability was tested. Structures are Cartesian, in Å.", "method": "Each free sheet is relaxed in r²SCAN+rVV10 within its structure type, after a rough relaxation in PBEsol. Its band edges against the vacuum are HSE06's, with r²SCAN's shift by spin–orbit coupling. A slightly strained common cell, relaxed in r²SCAN+rVV10, adds the dipole that joining makes. It stands for a twisted or incommensurate stack, on which the spacing and binding depend. The sheets' mixing of states and screening of each other are left out, as are excitons, and an alloy is one ordered cell. All is in VASP, without spin polarisation.", "check_against_measurements": {"summary": "No barrier for electrons was scored against a measurement in this family. Five between dichalcogenides of Mo, W or Pt were missed by 0.07 eV on average (Baranowski 2017, Li 2021, Catanzaro 2023, Zhao 2024, Zhang 2025). The one that was found for another sheet, from MoS₂ into BN, is converted from two measurements for holes that disagree (Xing 2020, Huberich 2026), and the calculation is 1.3 eV under their mean. The barrier for holes failed its check, mostly through doubtful measurements that it missed by up to 2.8 eV, as from WSe₂ into SnS₂ (Zribi 2019). It was 0.4 to 0.5 eV too small into BN from three dichalcogenides (Ulstrup 2019, Sushko 2020, Magorrian 2022), and 0.4 too large from MoSe₂ into PbI₂ (Xiao 2020). From WS₂ into GaS it is 0.97 eV, against 0.58 for stoichiometric GaS and 0.92 for a sulphur-poor film (Lu 2021). The least change below is a guess from those misses. No binding energy was checked.", "properties": {"barrier for electrons": {"bar": "unchecked", "least_change_taken_as_resolved": "0.6 eV"}}, "failed": {"barrier for holes": "an error in a change of 1.12 eV, against a bar of 0.35 and 1.07 for predicting no change, mostly through three doubtful measurements among nine"}}, "caution": "Some of these results are doubtful; see the notes after them.", "first": {"name": "BiI3", "formula": "BiI3", "structure_type": "a honeycomb of octahedra, like BiI₃", "edges_against_the_facing_vacuum_eV": {"r2SCAN": {"valence": -6.757, "conduction": -3.831}, "HSE06": {"valence": -7.041, "conduction": -3.775}, "HSE06_with_spin_orbit_shift": {"valence": -6.792, "conduction": -4.628}}, "edges_in_this_cell's_zone": ["0.28 Å⁻¹ from Γ", "Γ"], "gap_eV": 2.164, "least_direct_gap_eV": 2.33, "vacuum_rise_from_far_to_facing_side_eV": -0.0, "before_relaxing": {"symbols": ["I", "I", "I", "Bi", "I", "I", "Bi", "I"], "cell": [[7.455266, 0.0, 0.0], [-3.727633, 6.45645, 0.0], [0.0, 0.0, 17.396724]], "positions": [[1.242544, 2.15215, 7.0], [2.485089, 0.0, 10.396724], [4.970178, -0.0, 7.0], [0.0, 4.3043, 8.698362], [2.485089, 4.3043, 10.396724], [-2.485089, 4.3043, 7.0], [3.727633, 2.15215, 8.698362], [-1.242544, 2.15215, 10.396724]]}, "relaxed": {"symbols": ["I", "I", "I", "Bi", "I", "I", "Bi", "I"], "cell": [[7.569155, 0.0, 0.0], [-3.784578, 6.555081, 0.0], [0.0, 0.0, 17.616638]], "positions": [[1.27976, 2.216609, 7.0], [2.559519, 0.0, 10.616638], [5.009636, 0.0, 7.0], [0.0, 4.370054, 8.808319], [2.504818, 4.338472, 10.616638], [-2.504818, 4.338472, 7.0], [3.784578, 2.185027, 8.808319], [-1.27976, 2.216609, 10.616638]]}}, "second": {"name": "GaS", "formula": "GaS", "structure_type": "like GaSe, with pairs of bonded cations", "edges_against_the_facing_vacuum_eV": {"r2SCAN": {"valence": -6.477, "conduction": -3.628}, "HSE06": {"valence": -6.811, "conduction": -3.51}, "HSE06_with_spin_orbit_shift": {"valence": -6.807, "conduction": -3.509}}, "edges_in_this_cell's_zone": ["0.34 Å⁻¹ from Γ", "M"], "gap_eV": 3.297, "least_direct_gap_eV": 3.82, "vacuum_rise_from_far_to_facing_side_eV": 0.0, "before_relaxing": {"symbols": ["S", "Ga", "Ga", "S"], "cell": [[3.4958, 0.0, 0.0], [-1.7479, 3.027452, 0.0], [0.0, 0.0, 18.517846]], "positions": [[0.0, 2.018301, 7.0], [0.0, 0.0, 8.038923], [0.0, 0.0, 10.478923], [0.0, 2.018301, 11.517846]]}, "relaxed": {"symbols": ["S", "Ga", "Ga", "S"], "cell": [[3.574396, 0.0, 0.0], [-1.787198, 3.095518, 0.0], [0.0, 0.0, 18.595889]], "positions": [[-0.0, 2.063679, 7.0], [-0.0, 0.0, 8.078039], [-0.0, 0.0, 10.51785], [-0.0, 2.063679, 11.595889]]}}, "alignment": "type I, with both carriers lowest in BiI₃", "barriers_from_first_into_second_eV": {"electron": 1.125, "hole": 0.009}, "stack": {"principal_strains": [[-0.0084, -0.0084], [0.0087, 0.0087]], "spacing_A": 3.62, "rigid_binding_meV_per_A2": 10.3, "rise_of_second_sheet_by_the_dipole_eV": 0.006, "before_relaxing": {"symbols": ["I", "I", "I", "Bi", "I", "I", "Bi", "I", "I", "I", "I", "Bi", "I", "I", "Bi", "I", "I", "I", "I", "Bi", "I", "I", "Bi", "I", "S", "Ga", "Ga", "S", "S", "Ga", "Ga", "S", "S", "Ga", "Ga", "S", "S", "Ga", "Ga", "S", "S", "Ga", "Ga", "S", "S", "Ga", "Ga", "S", "S", "Ga", "Ga", "S", "S", "Ga", "Ga", "S", "S", "Ga", "Ga", "S", "S", "Ga", "Ga", "S", "S", "Ga", "Ga", "S", "S", "Ga", "Ga", "S", "S", "Ga", "Ga", "S"], "cell": [[12.999391, 0.0, 0.0], [-6.499695, 11.257803, 0.0], [0.0, 0.0, 25.749527]], "positions": [[2.197881, 6.236255, 7.0], [0.0, 4.967309, 10.616638], [0.0, 2.537893, 7.0], [4.333131, 7.505201, 8.808319], [4.301816, 5.021547, 10.616638], [4.301816, 9.988856, 7.0], [2.166566, 3.7526, 8.808319], [2.197881, 8.774149, 10.616638], [-4.301814, 9.988855, 7.0], [6.499696, 8.71991, 10.616638], [6.499696, 6.290494, 7.0], [4.33313, -0.0, 8.808319], [-2.19788, 8.774148, 10.616638], [4.301815, 2.483654, 7.0], [-4.33313, 7.505201, 8.808319], [2.19788, 1.268947, 10.616638], [8.697576, 2.483654, 7.0], [6.499696, 1.214708, 10.616638], [1e-06, 10.043095, 7.0], [-2.166565, 3.752601, 8.808319], [10.801511, 1.268946, 10.616638], [-2.19788, 6.236255, 7.0], [8.666261, -1e-06, 8.808319], [8.697576, 5.021548, 10.616638], [9.309578, 1.324646, 18.749527], [10.809509, 2.767954, 17.671488], [10.809509, 2.767954, 15.231677], [9.309578, 1.324646, 14.153638], [6.809696, 3.922601, 18.749527], [8.309626, 5.365909, 17.671488], [8.309626, 5.365909, 15.231677], [6.809696, 3.922601, 14.153638], [5.809742, 0.458661, 18.749527], [7.309672, 1.90197, 17.671488], [7.309672, 1.90197, 15.231677], [5.809742, 0.458661, 14.153638], [4.309813, 6.520555, 18.749527], [5.809743, 7.963863, 17.671488], [5.809743, 7.963863, 15.231677], [4.309813, 6.520555, 14.153638], [3.30986, 3.056616, 18.749527], [4.80979, 4.499924, 17.671488], [4.80979, 4.499924, 15.231677], [3.30986, 3.056616, 14.153638], [-4.189789, 10.850479, 18.749527], [3.809836, 1.035985, 17.671488], [3.809836, 1.035985, 15.231677], [-4.189789, 10.850479, 14.153638], [1.80993, 9.11851, 18.749527], [3.30986, 10.561818, 17.671488], [3.30986, 10.561818, 15.231677], [1.80993, 9.11851, 14.153638], [0.809977, 5.65457, 18.749527], [2.309907, 7.097879, 17.671488], [2.309907, 7.097879, 15.231677], [0.809977, 5.65457, 14.153638], [-0.189977, 2.190631, 18.749527], [1.309953, 3.633939, 17.671488], [1.309953, 3.633939, 15.231677], [-0.189977, 2.190631, 14.153638], [5.309766, 9.984494, 18.749527], [0.31, 0.17, 17.671488], [0.31, 0.17, 15.231677], [5.309766, 9.984494, 14.153638], [-1.689906, 8.252525, 18.749527], [-0.189976, 9.695833, 17.671488], [-0.189976, 9.695833, 15.231677], [-1.689906, 8.252525, 14.153638], [10.309532, 4.788585, 18.749527], [-1.189929, 6.231894, 17.671488], [-1.189929, 6.231894, 15.231677], [10.309532, 4.788585, 14.153638], [7.809649, 7.38654, 18.749527], [-3.689812, 8.829848, 17.671488], [-3.689812, 8.829848, 15.231677], [7.809649, 7.38654, 14.153638]]}, "relaxed": {"symbols": ["I", "I", "I", "Bi", "I", "I", "Bi", "I", "I", "I", "I", "Bi", "I", "I", "Bi", "I", "I", "I", "I", "Bi", "I", "I", "Bi", "I", "S", "Ga", "Ga", "S", "S", "Ga", "Ga", "S", "S", "Ga", "Ga", "S", "S", "Ga", "Ga", "S", "S", "Ga", "Ga", "S", "S", "Ga", "Ga", "S", "S", "Ga", "Ga", "S", "S", "Ga", "Ga", "S", "S", "Ga", "Ga", "S", "S", "Ga", "Ga", "S", "S", "Ga", "Ga", "S", "S", "Ga", "Ga", "S", "S", "Ga", "Ga", "S"], "cell": [[12.999391, 0.0, 0.0], [-6.499695, 11.257803, 0.0], [0.0, 0.0, 25.837324]], "positions": [[2.188644, 6.242179, 7.002929], [-0.010079, 4.972435, 10.651902], [-0.001633, 2.526768, 7.002063], [4.332433, 7.50584, 8.823827], [4.309732, 5.00805, 10.654454], [4.313319, 9.992682, 7.000924], [2.169778, 3.74856, 8.826897], [2.195779, 8.761217, 10.636522], [-4.311156, 9.996528, 7.002328], [6.498876, 8.731813, 10.657835], [6.502297, 6.277919, 7.0], [4.330717, -0.00132, 8.824154], [-2.193703, 8.776769, 10.64442], [4.309789, 2.492265, 7.0015], [8.660258, 7.503226, 8.825888], [2.186241, 1.265435, 10.659737], [8.686045, 2.487034, 7.000639], [6.510179, 1.234401, 10.640828], [-0.001173, 10.032503, 7.003706], [-2.163805, 3.753499, 8.827239], [10.820758, 1.262182, 10.65184], [-2.188048, 6.241118, 7.003357], [2.168957, 11.263665, 8.822569], [8.680007, 5.019047, 10.654686], [9.307558, 1.326098, 18.832746], [10.808699, 2.768248, 17.767458], [10.810661, 2.766136, 15.328455], [9.302433, 1.325227, 14.269047], [6.80978, 3.925225, 18.832811], [8.311365, 5.363733, 17.764848], [8.311347, 5.363664, 15.325432], [6.807816, 3.921264, 14.260689], [5.809239, 0.461038, 18.836954], [7.304367, 1.90387, 17.770606], [7.307377, 1.901403, 15.332473], [5.802312, 0.451348, 14.281276], [4.311058, 6.521078, 18.832478], [5.811109, 7.963776, 17.76605], [5.813208, 7.966321, 15.326496], [4.310104, 6.528594, 14.268631], [3.309317, 3.056825, 18.832006], [4.808744, 4.500981, 17.766807], [4.808632, 4.502904, 15.327024], [3.313828, 3.058143, 14.261465], [-4.191732, 10.847611, 18.83507], [3.807553, 1.032281, 17.772215], [3.806435, 1.037952, 15.33333], [-4.189936, 10.84759, 14.265739], [1.809661, 9.11925, 18.835357], [3.309676, 10.564348, 17.770468], [3.312091, 10.564974, 15.333631], [1.804776, 9.121459, 14.291186], [0.813259, 5.652863, 18.833266], [2.31084, 7.099613, 17.769561], [2.31159, 7.097113, 15.33598], [0.814384, 5.660553, 14.274774], [-0.190809, 2.191998, 18.831886], [1.310288, 3.633089, 17.766167], [1.312367, 3.631742, 15.326213], [-0.189767, 2.190514, 14.257933], [5.310276, 9.982833, 18.832724], [0.309867, 0.170282, 17.767651], [0.309555, 0.17255, 15.326873], [5.306562, 9.987413, 14.262975], [-1.68889, 8.252483, 18.837324], [-0.189719, 9.698032, 17.777259], [-0.192222, 9.697082, 15.347628], [-1.683187, 8.248242, 14.288576], [-2.690036, 4.788111, 18.832749], [-1.187071, 6.232114, 17.772435], [-1.188741, 6.227275, 15.337754], [-2.683328, 4.786593, 14.269001], [7.810875, 7.382148, 18.831621], [-3.687102, 8.826405, 17.770821], [-3.694196, 8.82754, 15.33164], [7.813188, 7.38434, 14.260508]]}}, "notes_on_the_results": {"warnings": ["One barrier is too near zero for this method to settle the type of alignment."]}, "run_times": ["r²SCAN+rVV10 relaxation of a free sheet in VASP, on 5×5 k-points (8 atoms): 1,596 s on 16 vCPUs (Intel Xeon).", "r²SCAN and HSE06 bands of a free sheet in VASP, on 6×6 k-points (8 atoms): 216 s on 60 vCPUs (AMD EPYC).", "r²SCAN bands of a free sheet with spin–orbit coupling in VASP, on 6×6 k-points (8 atoms): 369 s on 60 vCPUs (Intel Xeon).", "r²SCAN+rVV10 relaxation of a free sheet in VASP, on 9×9 k-points (4 atoms): 364 s on 16 vCPUs (AMD EPYC).", "r²SCAN and HSE06 bands of a free sheet in VASP, on 18×18 k-points (4 atoms): 616 s on 16 vCPUs (AMD EPYC).", "r²SCAN bands of a free sheet with spin–orbit coupling in VASP, on 36×36 k-points (4 atoms): 1,015 s on 16 vCPUs (AMD EPYC).", "r²SCAN+rVV10 search for the stack's spacing in VASP, on 2×2 k-points (76 atoms): 2,700 s on 60 vCPUs (AMD EPYC).", "r²SCAN+rVV10 relaxation of the stack in VASP, on 2×2 k-points (76 atoms): 2,923 s on 60 vCPUs (AMD EPYC).", "r²SCAN+rVV10 energy and dipole of the stack in VASP, on 2×2 k-points (76 atoms): 4,661 s on 60 vCPUs (AMD EPYC).", "r²SCAN+rVV10 energy and dipole of the stack's lower sheet in VASP, on 2×2 k-points (24 atoms): 1,590 s on 60 vCPUs (AMD EPYC).", "r²SCAN+rVV10 energy and dipole of the stack's upper sheet in VASP, on 2×2 k-points (52 atoms): 1,135 s on 60 vCPUs (AMD EPYC)."]}